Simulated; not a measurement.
{"formula": "KCoF3", "space_group": "Pm-3m", "property": "relaxed structure and ground state", "method": {"name": "r²SCAN", "program": "dft", "in_general": "The crystal is relaxed with density functional theory in a plane-wave PAW code, using r²SCAN, a meta-GGA functional, with spin. DFT starts from a learned potential's guess (PET-MAD or PET-OMat) where that lies near the starting structure, and from the starting structure too where the guess goes far. A few collinear magnetic orders are tried wherever a moment survives, and the relaxation keeps the starting symmetry unless such an order lowers it. All this is at 0 K, for perfectly ordered crystals, without zero-point energy, spin–orbit coupling, a Hubbard U or long-range dispersion forces."}, "caution": "Some of these results are doubtful; see the notes after them.", "values": {"volume_Å3_per_atom": 13.3, "density_g_per_cm3": 3.87, "formation_energy_eV_per_atom": -2.621, "cohesive_energy_eV_per_atom": 4.26, "band_gap_eV": 1.83, "least_direct_gap_eV": 1.83, "magnetic_order": "antiferromagnetic", "net_spin_moment_μB_per_formula_unit": 0.0, "largest_atomic_spin_moment_μB": 2.58}, "structure": {"cell": {"a": 4.051}, "sites": [["K", "1a", 0, 0, 0], ["Co", "1b", 0.5, 0.5, 0.5], ["F", "3c", 0, 0.5, 0.5]], "relaxed_in": "r²SCAN", "starting_structure": "a measured one from the Crystallography Open Database", "before_relaxation": {"space_group": "Pm-3m", "cell": {"a": 4.071}, "sites": [["K", "1a", 0, 0, 0], ["Co", "1b", 0.5, 0.5, 0.5], ["F", "3c", 0, 0.5, 0.5]]}}, "measured": ["Measured at an unlisted temperature: a = 4.071 Å (Knox, Acta Crystallographica 14, 583, 1961; COD 2310428). The relaxed volume is 1.5% smaller."], "notes_on_the_results": {"notes": ["Relaxed KCoF₃: space group Pm-3m, 5 atoms in the primitive cell, 13.30 Å³ per atom, 3.87 g/cm³", "Neighbours: K has 12 F at 2.86 Å [KF₁₂ cuboctahedron]. Co has 6 F at 2.03 Å [CoF₆ octahedron]. F has 2 Co at 2.03 Å (180° apart) and 4 K at 2.86 Å. The shortest K–Co distance is 3.51 Å.", "Formation energy: −2.621 eV per atom, from bcc K (space group Im-3m), ferromagnetic fcc Co (space group Fm-3m, lower in r²SCAN than its usual form) and F₂ molecules.", "Magnetism: antiferromagnetic, with no net moment. Spins are opposed in all of the Co–Co pairs at 4.05 Å and in none at 5.73 Å. The spins form alternating (111) layers, 2.3 Å apart. The pairs that F bridges at over 140° are Co–F–Co at 4.05 Å (180°), all opposed. The moments within atomic spheres, whose radii are about 0.4 of each atom's shortest bond and so grow with it, are Co ±2.58 μB.", "This is the lowest state found from 19 collinear starts. On one structure close to the final one, rougher runs with fewer k-points give the states these energies in meV per Co, by the share of Co–Co pairs that are opposed: this order (all at 4.05 Å), −480; 2/3 at 4.05 Å, −70; 1/3 at 4.05 Å, −55; parallel, 0. With the full k-points, this state lies 165 meV per Co below parallel spins. Its orbitals stay ordered only under a strain of 1.5%, more than they cause, so that was kept, and its energy is a little above its minimum. In the list, the states at −70, −55 and 0 are metals.", "The starting symmetry leaves electrons in a partly filled degenerate level, so strains that split it were tried too, and led to this state. Parallel spins weren't found with it split alike, so the difference between the two isn't a coupling of spins alone, and isn't counted as one.", "That distortion strains the crystal by up to 1.5%, which is averaged out in the structure above.", "Band gap (r²SCAN): 1.83 eV, direct. That is in the zone of the magnetic cell, which is twice as large as the crystal's primitive cell and folds its bands."]}, "run_times": {"this_calculation": ["r²SCAN single point, 29 runs: from 1 s (5 atoms, 7×7×7 k-mesh, light settings) to 68 s (10 atoms, 648 k-points, spin-polarised) on 4 vCPUs (AMD EPYC), summing to 5.0 min.", "r²SCAN relaxation, 3 runs (spin-polarised): from 21 s (5 atoms, 9×9×9 k-mesh, 5 steps) to 34 s (10 atoms, 4×4×4 k-mesh, 7 steps) on 4 vCPUs (AMD EPYC), summing to 88 s.", "r²SCAN relaxation, 6 runs (spin-polarised): from 19 s (5 atoms, 1,296 k-points, 4 steps) to 89 s (10 atoms, 4×4×4 k-mesh, 11 steps) on 16 vCPUs, summing to 4.2 min.", "r²SCAN single point with band energies (10 atoms, 7×7×7 k-mesh, bands at 62 k-points, spin-polarised): 8 s on 16 vCPUs (AMD EPYC).", "r²SCAN single point with band energies (10 atoms, 7×7×7 k-mesh, bands at 26 k-points, spin-polarised): 22 s on 4 vCPUs (AMD EPYC).", "Together these used 96 vCPU-minutes."]}}